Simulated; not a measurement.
{"material": "amorphous Si₈₃Ba₁₇ oxide", "family": "silicate glasses and oxynitrides", "design": {"base": "Si", "second": "Ba", "second_percent": 17, "third": null, "third_percent": 0, "fourth": null, "fourth_percent": 0, "nitrogen": 0}, "nominal_atomic_percent": {"Ba": 6.01, "O": 64.66, "Si": 29.33}, "method": "One cell of this glass, which learned potentials quenched from the melt and DFT then relaxed. One cell's values scatter about the glass's. Springs kept the hot anions from pairing. So fast a quench leaves more disorder than a real glass has, and the composition may really crystallise or unmix. VASP then calculated the cells in r²SCAN+rVV10 at one k-point, without spin. A cell counts as relaxed if no force is over 0.15 eV/Å. A learned potential proposes how the ions follow a strain or a field, and directions in which it slides are pinned. That can leave one cell's modulus a fifth too high. The moduli are Voigt's averages, an upper bound. Neighbours are counted within 1.32 times the cation's usual distance to its three nearest anions, and their means are over the cations. The mean bond length averages each kind of bond's median. The formation energy is from the elements' crystals and molecules, whose runs had their own cutoff and k-meshes, with no correction. The electrons' responses are plain r²SCAN's. The spectrum is of independent electrons on a finer mesh, with the empty bands raised by HSE06's shift. Tauc's line is fitted where α is 30,000 to 200,000 per cm, and no gap is given where it ends well below the cells' lowest transitions. The index is at 633 nm, from ε∞ in a finite field, with that spectrum's dispersion.", "check_against_measurements": {"summary": "Against measurements on dense films and bulk glasses of oxides and oxynitrides, this method's mean error, and its root-mean-square error in a change, were: density 1% low and 5% (45 cases); Young's modulus 18% low and 21% (29 cases); index 1% high and 3% (34 cases); dielectric constant κ 3% low and 37% (76 cases); Tauc gap 13% low and 23% (31 cases, and 1 with no value). Over amorphous materials of all sorts, they were 1% high and 2% for 50 bond lengths, and 1% high and 13% for 53 coordination numbers. No formation energy or thermal conductivity was compared.", "properties": {"density": {"bar": "met", "least_change_taken_as_resolved": "12%"}, "Young's modulus": {"bar": "missed, with an error in a change of 21% (23% among films), against a bar of 11% and 64% for predicting no change", "least_change_taken_as_resolved": "26%"}, "refractive index": {"bar": "missed, with an error in a change of 4.1% among films, against a bar of 3.5% and 19% for predicting no change", "least_change_taken_as_resolved": "7%"}, "dielectric constant κ": {"bar": "missed, with an error in a change of 37% (45% among films), against a bar of 15% and 90% for predicting no change", "least_change_taken_as_resolved": "45%"}, "Tauc gap": {"bar": "missed, with an error in a change of 23%, against a bar of 9% and 39% for predicting no change", "least_change_taken_as_resolved": "26%"}, "mean bond length": {"bar": "missed, with an error in a change of 2.7% among films, against a bar of 2% and 22% for predicting no change", "least_change_taken_as_resolved": "4%"}, "mean coordination number": {"bar": "missed, with an error in a change of 13% (15% among films), against a bar of 10% and 69% for predicting no change", "least_change_taken_as_resolved": "17%"}}}, "atoms_in_the_cell": {"Ba": 6, "O": 64, "Si": 29}, "density_g_per_cm3": 2.906, "youngs_modulus_gpa": 49.762, "mean_coordination": 4.429, "mean_bond_length_angstrom": 1.926, "formation_energy_ev_per_atom": -3.049, "bulk_modulus_gpa": 30.626, "shear_modulus_gpa": 20.242, "failures": [], "structure_from_the_learned_potential": {"cubic_cell_side_angstrom": 11.566, "positions_angstrom": {"Ba": [[11.011, 10.821, 3.598], [1.9, 3.351, 0.082], [7.294, 7.907, 10.664], [7.131, 8.957, 3.654], [4.208, 6.088, 4.977], [5.714, 4.07, 0.54]], "O": [[7.23, 9.775, 1.093], [0.961, 1.773, 4.71], [9.684, 8.565, 3.61], [4.228, 6.14, 7.386], [4.988, 3.934, 2.98], [11.301, 0.978, 6.843], [6.16, 0.651, 1.657], [10.83, 6.189, 4.401], [8.309, 9.265, 6.461], [1.343, 6.68, 0.094], [4.66, 3.154, 7.48], [9.205, 3.019, 4.57], [6.8, 6.827, 5.155], [5.518, 4.797, 9.348], [3.253, 3.42, 9.735], [9.478, 8.545, 8.766], [2.022, 8.609, 6.67], [10.929, 8.696, 6.597], [1.19, 0.695, 10.008], [0.499, 8.064, 8.814], [8.346, 0.516, 0.287], [8.838, 0.022, 7.346], [8.876, 11.166, 4.675], [9.153, 2.545, 7.211], [3.815, 0.398, 9.765], [0.69, 8.33, 3.959], [10.605, 7.818, 11.013], [5.237, 7.397, 9.652], [2.318, 6.877, 2.5], [9.075, 6.834, 6.699], [4.173, 1.283, 3.24], [2.372, 3.205, 2.928], [6.578, 10.95, 5.836], [7.888, 4.62, 6.2], [1.88, 9.517, 2.092], [9.237, 3.05, 0.014], [3.454, 8.552, 4.151], [1.765, 11.146, 5.946], [3.567, 8.19, 0.649], [10.585, 4.412, 6.31], [6.84, 6.456, 7.851], [5.667, 2.234, 9.733], [8.001, 5.499, 0.113], [9.602, 1.733, 2.283], [10.696, 5.228, 0.17], [4.542, 0.968, 6.094], [2.277, 1.972, 6.992], [11.022, 7.09, 1.937], [9.118, 4.346, 2.216], [0.699, 6.397, 6.688], [11.387, 3.412, 3.051], [10.866, 0.896, 0.151], [1.234, 4.503, 4.975], [3.582, 5.426, 0.63], [5.863, 0.034, 8.222], [4.059, 10.786, 1.438], [4.193, 10.101, 6.742], [3.66, 3.157, 5.078], [11.003, 10.264, 10.074], [2.18, 10.454, 8.435], [2.321, 10.207, 11.096], [6.18, 11.301, 10.74], [3.952, 1.873, 0.722], [10.256, 1.126, 9.216]], "Si": [[9.458, 1.581, 0.655], [2.594, 10.086, 6.913], [11.202, 0.301, 10.233], [4.673, 3.443, 9.08], [3.937, 2.888, 3.469], [2.429, 11.206, 9.834], [3.002, 9.695, 0.907], [5.405, 0.638, 9.657], [4.52, 0.782, 1.714], [2.192, 8.34, 3.257], [1.14, 3.234, 3.963], [5.295, 11.289, 6.751], [10.876, 7.534, 3.488], [9.21, 4.617, 0.581], [1.201, 1.096, 6.182], [8.2, 10.847, 6.057], [9.783, 3.163, 3.08], [9.897, 1.193, 7.641], [9.166, 3.683, 6.065], [7.552, 6.22, 6.418], [9.424, 8.332, 7.122], [0.681, 7.923, 7.196], [5.308, 6.272, 8.531], [6.968, 11.259, 0.612], [10.844, 8.693, 9.675], [0.031, 5.424, 5.595], [2.793, 6.743, 0.922], [3.789, 2.334, 6.451], [11.335, 6.715, 0.419]]}}, "structure_relaxed_by_dft": {"cubic_cell_side_angstrom": 11.501, "positions_angstrom": {"Ba": [[10.983, 10.77, 3.465], [1.867, 3.376, 0.039], [7.297, 7.909, 10.569], [7.059, 8.87, 3.659], [4.133, 6.074, 5.019], [5.737, 4.023, 0.525]], "O": [[7.196, 9.703, 1.111], [0.934, 1.76, 4.655], [9.624, 8.517, 3.588], [4.16, 6.136, 7.42], [4.976, 3.935, 2.946], [11.254, 0.97, 6.831], [6.135, 0.676, 1.614], [10.737, 6.152, 4.431], [8.282, 9.179, 6.367], [1.358, 6.639, 0.087], [4.681, 3.142, 7.411], [9.117, 3.05, 4.557], [6.699, 6.783, 5.2], [5.46, 4.766, 9.34], [3.188, 3.347, 9.599], [9.438, 8.531, 8.721], [2.04, 8.53, 6.62], [10.889, 8.616, 6.559], [1.206, 0.719, 9.977], [0.525, 8.046, 8.799], [8.332, 0.476, 0.253], [8.835, 11.436, 7.339], [8.909, 11.141, 4.648], [9.044, 2.47, 7.172], [3.818, 0.348, 9.667], [0.707, 8.263, 3.948], [10.545, 7.781, 10.978], [5.17, 7.362, 9.721], [2.351, 6.822, 2.49], [9.006, 6.764, 6.722], [4.136, 1.283, 3.204], [2.342, 3.199, 2.876], [6.579, 10.875, 5.762], [7.778, 4.576, 6.255], [1.858, 9.446, 2.044], [9.134, 3.047, 11.497], [3.468, 8.547, 4.115], [1.756, 11.063, 5.83], [3.585, 8.131, 0.64], [10.491, 4.366, 6.34], [6.776, 6.466, 7.899], [5.639, 2.218, 9.691], [7.965, 5.533, 0.073], [9.466, 1.748, 2.281], [10.653, 5.18, 0.153], [4.554, 0.974, 6.005], [2.288, 1.932, 6.936], [10.981, 7.008, 1.952], [9.023, 4.367, 2.191], [0.703, 6.321, 6.713], [11.287, 3.404, 3.003], [10.834, 0.942, 0.2], [1.199, 4.463, 4.957], [3.589, 5.361, 0.598], [5.883, 0.058, 8.137], [4.027, 10.741, 1.383], [4.187, 10.052, 6.706], [3.622, 3.162, 5.028], [10.944, 10.229, 10.082], [2.103, 10.45, 8.32], [2.296, 10.106, 10.98], [6.169, 11.201, 10.657], [3.913, 1.888, 0.69], [10.196, 1.143, 9.198]], "Si": [[9.388, 1.588, 0.655], [2.582, 10.026, 6.826], [11.152, 0.333, 10.214], [4.637, 3.412, 9.017], [3.91, 2.893, 3.42], [2.411, 11.137, 9.741], [2.99, 9.627, 0.863], [5.401, 0.619, 9.581], [4.489, 0.793, 1.677], [2.199, 8.294, 3.232], [1.108, 3.221, 3.913], [5.3, 11.231, 6.674], [10.815, 7.481, 3.494], [9.15, 4.618, 0.554], [1.195, 1.074, 6.123], [8.203, 10.774, 6.001], [9.677, 3.179, 3.065], [9.841, 1.157, 7.618], [9.063, 3.653, 6.076], [7.467, 6.181, 6.462], [9.383, 8.27, 7.08], [0.705, 7.859, 7.184], [5.235, 6.262, 8.574], [6.942, 11.182, 0.6], [10.794, 8.669, 9.648], [0.006, 5.371, 5.615], [2.814, 6.686, 0.905], [3.789, 2.328, 6.39], [11.287, 6.667, 0.427]]}}, "run_times": ["melt and quench on the learned potential PET-MAD-S 1.6 (with VASP's single points, to correct its pressure), 6 runs (99 atoms): 6,414 to 7,757 s each on 4 vCPUs (AMD EPYC).", "r²SCAN+rVV10 relaxation in VASP, 6 runs (99 atoms): 359 to 2,047 s each on 16 vCPUs (AMD EPYC, Intel Xeon).", "r²SCAN response to a field in VASP, 4 runs (99 atoms): 1,266 to 3,124 s each on 16 vCPUs (AMD EPYC, Intel Xeon).", "r²SCAN response to a field in VASP (again, by damped steps, as the Born charges had missed their sum rule), 3 runs (99 atoms): 2,363 to 4,620 s each on 16 vCPUs (AMD EPYC).", "r²SCAN+rVV10 force constants in VASP, 4 runs (99 atoms): 563 to 1,039 s each on 16 vCPUs (AMD EPYC).", "r²SCAN+rVV10 elastic constants in VASP, 6 runs (99 atoms): 1,166 to 1,891 s each on 16 vCPUs (AMD EPYC).", "HSE06 levels in VASP, 4 runs (99 atoms): 195 to 271 s each on 16 vCPUs (AMD EPYC, Intel Xeon).", "r²SCAN optical spectrum in VASP, 4 runs (99 atoms): 754 to 1,444 s each on 16 vCPUs (AMD EPYC)."]}